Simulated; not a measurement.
{"formula": "Zr5TiPd4", "space_group": "P4/mmm", "property": "Bader charges", "method": {"name": "r²SCAN, with Bader's analysis of the density", "program": "our DFT code", "known_error": "In our tests on over 100 crystals, our DFT code's and VASP's mean charges of an element differed by 0.01 e in the median, and by about 0.3 e at most, in perchlorates, where our DFT code's match a calculation with all the electrons."}, "notes": ["Sites are numbered by element in the order of the structure's list, and are given only where an element's atoms differ by 0.05 e or more.", "A Bader charge is not an oxidation state: in a salt it's usually smaller, and in an alloy it also counts how the atoms share the space.", "Our own script averages the atoms' charges, and gives any maximum of the density on a bond between two like atoms of a non-metal or metalloid to those atoms.", "Electrons between the atoms, as in an electride, count as an atom's unless the density has a maximum there."], "caution": "The crystal's structure or ground state is in some doubt; see the notes after the results.", "structure": {"cell": {"a": 3.218, "c": 18.218}, "sites": [["Zr", "1a", 0, 0, 0], ["Zr", "2g", 0, 0, 0.1968], ["Zr", "2g", 0, 0, 0.3943], ["Ti", "1d", 0.5, 0.5, 0.5], ["Pd", "2h", 0.5, 0.5, 0.0921], ["Pd", "2h", 0.5, 0.5, 0.2988]], "relaxed_in": "r²SCAN", "starting_structure": "a calculated one from the Alexandria database"}, "values": {"mean_charges_e": {"Zr": 1.11, "Ti": 0.32, "Pd": -1.47}, "charges_of_unlike_sites_e": {"Zr1": 1.56, "Zr2": 1.43, "Zr3": 0.57}, "mean_basin_volumes_Å3": {"Zr": 16.5, "Ti": 16.1, "Pd": 22.5}}, "ground_state": {"method": "r²SCAN", "program": "our DFT code", "energy_above_hull_meV_per_atom": 85, "magnetic_order": "ferromagnetic", "kind_of_order_is_decided_in_this_method": false}, "notes_on_the_results": {"notes": ["The remaining notes are on the crystal's structure and ground state.", "The magnetic order is undecided, since the runs disagree on how the lowest states rank. DFT often gives a metal weak moments that the real one lacks, so this one's may not be real."]}, "run_times": {"this_property": ["Our DFT code, r²SCAN single point with Bader charges (10 atoms, 484 k-points, spin-polarised): 30 s on 16 vCPUs (AMD EPYC)."]}}